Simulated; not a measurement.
{"formula": "SrCoF6", "space_group": "C2/m", "property": "electronic permittivity and Born charges", "method": {"name": "HSE06 perturbation theory, with the ions held, on the structure from r²SCAN+U (U = 2.3 eV on Co), in its magnetic order and averaged over that order's domains", "program": "our DFT code", "known_error": "In our tests of HSE06 on 15 magnetic insulators, beside four in which it gave no value or didn't finish, the electronic permittivity was typically 6% from the measured one, and no crystal's mean error was much over 10%, except in two compounds of Eu, whose values were 20 and 51% too high."}, "notes": ["The indices and the reflectance, at normal incidence, hold well below the gap and above the vibrations, and the polarisability is by Clausius and Mossotti's relation. A single permittivity is a mean over directions, and the single index and the reflectance follow from the mean electronic permittivity. The principal indices are listed lowest first, and the birefringence is their spread.", "Tensors have x along a and y in the plane of a and b, and a Born tensor is that of the atom at its site's listed position, with a row for each direction of the field. An element's sites are numbered in the structure's order.", "The remaining notes are on the crystal's structure and ground state.", "In our tests on five chlorides and bromides, the gap in r²SCAN with a U was up to 1.5 eV too narrow. We have tested no fluoride, whose gap may be several eV too narrow.", "r²SCAN+U can choose the wrong magnetic order, or give one to a crystal that really has none.", "With a U, an order of the d orbitals can distort a crystal far more than it really does."], "caution": "Some of these results are doubtful; see the notes after them.", "structure": {"cell": {"a": 6.077, "b": 7.145, "c": 4.614, "beta": 104.02}, "sites": [["Sr", "2a", 0, 0, 0], ["Co", "2d", 0, 0.5, 0.5], ["F", "4i", 0.2224, 0, 0.5705], ["F", "8j", 0.1037, 0.3272, 0.7767]], "relaxed_in": "r²SCAN+U (U = 2.3 eV on Co)", "starting_structure": "a calculated one, made by putting other elements into a structure from the Materials Project or the Crystallography Open Database and relaxing it with the learned potential PET-OMat"}, "values": {"electronic_permittivity": 2.75, "refractive_index": 1.66, "principal_refractive_indices": [1.629, 1.635, 1.708], "birefringence": 0.079, "reflectance_below_the_gap": 0.061, "electronic_polarisability_Å3_per_formula_unit": 8.54, "electronic_permittivity_tensor": [[2.79, 0, 0.13], [0, 2.67, 0], [0.13, 0, 2.78]], "born_charges_e": [{"site": "Sr", "mean": 2.78, "tensor": [[2.84, 0, 0.13], [0, 2.67, 0], [0.13, 0, 2.82]]}, {"site": "Co", "mean": 3.16, "tensor": [[3.12, 0, 0.23], [0, 3.04, 0], [0.21, 0, 3.3]]}, {"site": "F1", "mean": -1.0, "tensor": [[-1.81, 0, 0.25], [0, -0.46, 0], [0.21, 0, -0.72]]}, {"site": "F2", "mean": -0.98, "tensor": [[-0.58, 0.12, -0.22], [0.1, -1.2, 0.63], [-0.19, 0.67, -1.17]]}]}, "ground_state": {"method": "r²SCAN+U", "program": "our DFT code", "energy_above_hull_meV_per_atom": 0, "magnetic_order": "antiferromagnetic"}, "repeats": [{"of": "the electrons' response", "report": ["Electronic permittivity: no result. Without a U, VASP can't be started in the same filling of the magnetic atoms' orbitals."]}], "notes_on_the_results": {"notes": ["The structure's stability wasn't tested in HSE06. In r²SCAN+U a vibration at Γ is imaginary, at 41i cm⁻¹.", "The remaining notes are on the crystal's structure and ground state.", "The crystal's structure is within 0.1 Å of space group R-3m.", "The crystal's relaxation began in space group R-3m with 8 atoms in the primitive cell, and didn't keep that symmetry."]}, "run_times": {"this_property": ["Our DFT code, HSE06 single point (16 atoms, 24 k-points, spin-polarised): 5.8 min on 16 vCPUs (AMD EPYC).", "Our DFT code, HSE06 DFPT permittivity and Born charges with their ground state (16 atoms, 24 k-points, further k-points of its own for the field's response, spin-polarised): 8.9 min on 16 vCPUs (AMD EPYC).", "Together these used 3.9 vCPU-hours."]}}